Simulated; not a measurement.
{"formula": "LiSn2As2", "space_group": "R-3m", "property": "relaxed structure and ground state", "method": {"name": "vdW-DF-cx", "program": "VASP 6.6.1", "in_general": "The crystal is relaxed with density functional theory in VASP, a plane-wave PAW code, using vdW-DF-cx, a nonlocal van der Waals functional, with spin. DFT starts from a learned potential's guess (PET-MAD or PET-OMat) where that lies near the starting structure, and from the starting structure too where the guess goes far. A few collinear magnetic orders are tried wherever a moment survives, and the relaxation keeps the starting symmetry unless such an order lowers it. All this is at 0 K, for perfectly ordered crystals, without zero-point energy, spin–orbit coupling or a Hubbard U. VASP gives the energies, forces and stresses, and our own optimiser moves the atoms and the cell, with the stress corrected for the finite cutoff.", "caveats": ["The real crystal has Sn in place of some of this Li. This is the ideal LiSn₂As₂."]}, "structure": {"cell": {"a": 3.992, "c": 25.097}, "sites": [["Li", "3a", 0, 0, 0], ["Sn", "6c", 0, 0, 0.2142], ["As", "6c", 0, 0, 0.3964]], "relaxed_in": "vdW-DF-cx", "starting_structure": "a calculated one, made by putting other elements into a structure from the Materials Project or the Crystallography Open Database and relaxing it with the learned potential PET-OMat", "before_relaxation": {"space_group": "R-3m", "cell": {"a": 4.015, "c": 26.041}, "sites": [["Li", "3a", 0, 0, 0], ["Sn", "6c", 0, 0, 0.2144], ["As", "6c", 0, 0, 0.3977]]}}, "values": {"volume_Å3_per_atom": 23.09, "density_g_per_cm3": 5.67, "formation_energy_eV_per_atom": -0.263, "band_gap_eV": 0.0, "magnetic_order": "none"}, "notes_on_the_results": {"notes": ["Relaxed LiSn₂As₂: space group R-3m, 5 atoms in the primitive cell, 23.09 Å³ per atom, 5.67 g/cm³", "Neighbours: Li has 6 As at 2.80 Å [LiAs₆ octahedron]. Sn has 3 As at 2.70 Å and 3 Sn at 3.32 Å. As has 3 Sn at 2.70 Å and 3 Li at 2.80 Å. The shortest Li–Sn distance is 3.77 Å and Li–Li 3.99 Å.", "Formation energy: −0.263 eV per atom, from bcc Li (space group Im-3m), white Sn (space group I4_1/amd; vdW-DF-cx puts this form 56 meV per atom lower than grey Sn) and grey As (space group R-3m).", "Magnetism: no moments survive from a start with parallel spins.", "Band gap (vdW-DF-cx): none, so it is a metal. The density of states at the Fermi level, averaged over about 0.1 eV, is 0.32 per eV per atom."]}, "run_times": {"this_calculation": ["The learned potential PET-MAD, first guess at the structure, which DFT may not use (5 atoms): 10 s on 4 vCPUs (Intel Xeon).", "VASP, vdW-DF-cx single point (5 atoms, 49 k-points, spin-polarised, light settings): 23 s on 16 vCPUs (AMD EPYC).", "The learned potential PET-OMat, finite-difference Hessian to precondition DFT's relaxation, 2 runs (5 atoms): 8 s each on 4 vCPUs (AMD EPYC).", "VASP, vdW-DF-cx relaxation, 2 runs (5 atoms): 2.5 min (242 k-points, 5 steps) and 2.8 min (400 k-points, 4 steps) on 16 vCPUs.", "VASP, vdW-DF-cx single point with band energies (5 atoms, 400 k-points, bands at 150 k-points): 98 s on 16 vCPUs (Intel Xeon).", "Together these used 2.0 vCPU-hours."]}}